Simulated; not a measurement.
{"formula": "TlBiSnTe3", "space_group": "P2_1/m", "property": "orbital make-up of the electronic states", "method": {"name": "r²SCAN+rVV10, with Löwdin's projections of the states", "program": "our DFT code", "known_error": "In our tests on 61 crystals, our DFT code and VASP agreed within 0.05 eV on a centre and 1 point on a share nine times in ten, but another choice of orbitals often changes a share by 10 to 60% of itself, and typically moves a centre by 0.1 eV, or by 0.3 for an early metal's d and 0.7 for a metal's p."}, "notes": ["Our DFT code projects the states on free atoms' orbitals, made orthogonal by Löwdin's method, and our own script averages over energy, so counts and shares are approximate.", "A shell's centre is the mean energy of the middle 80% of its filled states, over all its element's atoms, and its marks are the means around their 10% and 90% points. Its count includes its share of the bonds, so a formally empty shell has one too.", "Energies are from the valence-band top, and states are counted down to −17 eV. A shell may have gaps between its marks, so its centre is a mean and needn't be a level. Weight in a distant band can pull a mark far out, and the centre too.", "The shares of the highest filled and the lowest empty state are means over any states that are degenerate with them. Those within 0.3 eV can differ, since a flatter band nearby can outweigh that state.", "The rest of the states lies in shells that aren't named, such as most elements' outer s, or in no orbital, as between the atoms.", "These states are calculated without spin–orbit coupling, which would split Bi 6p, Sn 5p, Te 5p and Tl 6p, and could mix or swap the make-up of the band edges.", "The remaining notes are on the crystal's structure and ground state.", "The ground state's two gaps alone don't show whether spin–orbit coupling has inverted the bands.", "Without spin–orbit coupling, the gap in r²SCAN+rVV10 of a compound of Pb, Bi or Po can be far wider than the real one, as it is in PbTe and Bi₂Te₃.", "With spin–orbit coupling a gap in r²SCAN+rVV10 is usually too narrow, unless the bands are inverted, so it needn't be nearer the real one than the gap without."], "structure": {"cell": {"a": 9.629, "b": 4.401, "c": 9.994, "beta": 100.5}, "sites": [["Tl", "2e", 0.1609, 0.25, 0.1996], ["Bi", "2e", 0.6391, 0.25, 0.1561], ["Sn", "2e", 0.1247, 0.25, 0.5356], ["Te", "2e", 0.1213, 0.25, 0.8308], ["Te", "2e", 0.5877, 0.25, 0.8442], ["Te", "2e", 0.6734, 0.25, 0.4755]], "relaxed_in": "r²SCAN+rVV10", "starting_structure": "a calculated one from the Alexandria database"}, "values": {"filled_shells": {"Tl 6s": {"electrons_per_atom": 1.9, "centre_eV": -5.58, "lower_mark_eV": -7.0, "upper_mark_eV": -1.9}, "Tl 6p": {"electrons_per_atom": 1.1, "centre_eV": null, "lower_mark_eV": null, "upper_mark_eV": -1.4}, "Bi 6s": {"electrons_per_atom": 2.0, "centre_eV": -11.05, "lower_mark_eV": -13.2, "upper_mark_eV": -4.6}, "Bi 6p": {"electrons_per_atom": 2.6, "centre_eV": null, "lower_mark_eV": null, "upper_mark_eV": -2.1}, "Sn 5s": {"electrons_per_atom": 1.7, "centre_eV": -6.72, "lower_mark_eV": -10.2, "upper_mark_eV": -1.5}, "Sn 5p": {"electrons_per_atom": 2.2, "centre_eV": null, "lower_mark_eV": null, "upper_mark_eV": -1.3}, "Te 5s": {"electrons_per_atom": 1.8, "centre_eV": -11.09, "lower_mark_eV": -12.5, "upper_mark_eV": -7.5}, "Te 5p": {"electrons_per_atom": 4.3, "centre_eV": -2.52, "lower_mark_eV": -5.4, "upper_mark_eV": -1.0}}, "shares_within_0.3_eV_of_the_valence_band_top_percent": {"Te 5p": 61, "Sn 5s": 18, "Sn 5p": 8, "Tl 6p": 4, "Bi 6p": 2, "Tl 6s": 2, "Te 5s": 1, "Bi 6s": 1, "the rest": 3}, "shares_within_0.3_eV_of_the_conduction_band_bottom_percent": {"Tl 6p": 34, "Sn 5p": 22, "Te 5p": 14, "Bi 6p": 13, "Te 5s": 7, "Sn 5s": 5, "Tl 6s": 1, "the rest": 3}, "shares_of_the_highest_filled_state_percent": {"Te 5p": 58, "Sn 5s": 15, "Sn 5p": 9, "Tl 6p": 4, "Tl 6s": 4, "Bi 6p": 3, "Te 5s": 2, "the rest": 5}, "shares_of_the_lowest_empty_state_percent": {"Tl 6p": 46, "Sn 5p": 23, "Te 5s": 11, "Bi 6p": 6, "Te 5p": 6, "Sn 5s": 5, "the rest": 4}}, "ground_state": {"method": "r²SCAN+rVV10", "program": "our DFT code", "energy_above_hull_meV_per_atom": 43, "magnetic_order": "none"}, "notes_on_the_results": {"notes": ["Part of Tl 6p lies far down, among the s bands, which pull its lower mark down to −11.6 eV, and can pull its centre too, which comes out at −4.26 eV, so neither is given as a value.", "Part of Bi 6p lies far down, among the s bands, which pull its lower mark down to −9.6 eV, and can pull its centre too, which comes out at −4.02 eV, so neither is given as a value.", "Part of Sn 5p lies far down, among the s bands, which pull its lower mark down to −10.0 eV, and can pull its centre too, which comes out at −3.64 eV, so neither is given as a value."]}, "run_times": {"this_property": ["Our DFT code, r²SCAN+rVV10 single point with density of states (12 atoms, 63 k-points, 468-point k-mesh for the density of states): 75 s on 16 vCPUs (Intel Xeon)."]}}